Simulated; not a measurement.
{"formula": "C16H12ClNO3", "space_group": "P-1", "property": "orbital make-up of the electronic states", "method": {"name": "r²SCAN+rVV10, with Löwdin's projections of the states", "program": "our DFT code", "known_error": "In our tests on 61 crystals, our DFT code and VASP agreed within 0.05 eV on a centre and 1 point on a share nine times in ten, but another choice of orbitals often changes a share by 10 to 60% of itself, and typically moves a centre by 0.1 eV, or by 0.3 for an early metal's d and 0.7 for a metal's p."}, "notes": ["Our DFT code projects the states on free atoms' orbitals, made orthogonal by Löwdin's method, and our own script averages over energy, so counts and shares are approximate.", "A shell's centre is the mean energy of the middle 80% of its filled states, over all its element's atoms, and its marks are the means around their 10% and 90% points. Its count includes its share of the bonds, so a formally empty shell has one too.", "Energies are from the valence-band top, and states are counted down to −12 eV. A shell may have gaps between its marks, so its centre is a mean and needn't be a level. Weight in a distant band can pull a mark far out, and the centre too.", "The shares of the highest filled and the lowest empty state are means over any states that are degenerate with them. Those within 0.3 eV can differ, since a flatter band nearby can outweigh that state.", "The rest of the states lies in shells that aren't named, such as most elements' outer s, or in no orbital, as between the atoms.", "The remaining notes are on the crystal's structure and ground state.", "In a crystal of molecules, the gap in r²SCAN+rVV10 was typically 35 to 45% narrower than by G₀W₀ in our tests."], "caution": "Some of these results are doubtful; see the notes after them.", "values": {"filled_shells": {"C 2p": {"electrons_per_atom": 2.7, "centre_eV": -5.06, "lower_mark_eV": -9.5, "upper_mark_eV": -1.1}, "H 1s": {"electrons_per_atom": 0.6, "centre_eV": -6.05, "lower_mark_eV": -9.9, "upper_mark_eV": -3.3}, "O 2p": {"electrons_per_atom": 4.6, "centre_eV": -3.93, "lower_mark_eV": -7.9, "upper_mark_eV": -0.9}, "N 2p": {"electrons_per_atom": 3.6, "centre_eV": -6.13, "lower_mark_eV": -10.5, "upper_mark_eV": -1.1}, "Cl 3p": {"electrons_per_atom": 5.1, "centre_eV": -3.46, "lower_mark_eV": -6.9, "upper_mark_eV": -1.6}}, "shares_within_0.3_eV_of_the_valence_band_top_percent": {"C 2p": 73, "N 2p": 17, "O 2p": 8, "the rest": 1}, "shares_within_0.3_eV_of_the_conduction_band_bottom_percent": {"C 2p": 73, "O 2p": 18, "H 1s": 3, "Cl 3p": 2, "the rest": 4}, "shares_of_the_highest_filled_state_percent": {"C 2p": 72, "N 2p": 18, "O 2p": 9, "the rest": 1}, "shares_of_the_lowest_empty_state_percent": {"C 2p": 73, "O 2p": 18, "H 1s": 3, "Cl 3p": 2, "the rest": 4}}, "structure": {"cell": {"a": 6.936, "b": 7.586, "c": 12.878, "alpha": 99.2, "beta": 101.5, "gamma": 96.15}, "sites": [["C", "2i", 0.0162, 0.1083, 0.3248], ["C", "2i", 0.0396, 0.7775, 0.0272], ["C", "2i", 0.0714, 0.9576, 0.3665], ["C", "2i", 0.0705, 0.6855, 0.9311], ["C", "2i", 0.0793, 0.1635, 0.6186], ["C", "2i", 0.0913, 0.411, 0.1449], ["C", "2i", 0.1488, 0.2261, 0.9503], ["C", "2i", 0.1811, 0.8627, 0.6984], ["C", "2i", 0.2396, 0.4012, 0.5689], ["C", "2i", 0.2783, 0.1366, 0.6405], ["C", "2i", 0.2838, 0.414, 0.1264], ["C", "2i", 0.3096, 0.3216, 0.028], ["C", "2i", 0.3302, 0.9848, 0.6791], ["C", "2i", 0.3995, 0.2838, 0.6054], ["C", "2i", 0.4202, 0.6097, 0.3126], ["C", "2i", 0.4592, 0.5092, 0.2098], ["H", "2i", 0.0683, 0.6375, 0.4584], ["H", "2i", 0.0639, 0.4842, 0.2188], ["H", "2i", 0.1313, 0.2052, 0.3116], ["H", "2i", 0.1683, 0.1555, 0.8739], ["H", "2i", 0.2184, 0.6862, 0.9159], ["H", "2i", 0.2264, 0.9417, 0.3907], ["H", "2i", 0.2194, 0.7432, 0.7291], ["H", "2i", 0.3127, 0.7017, 0.2938], ["H", "2i", 0.3488, 0.5113, 0.3522], ["H", "2i", 0.4578, 0.3256, 0.0126], ["H", "2i", 0.4598, 0.6946, 0.5104], ["H", "2i", 0.4828, 0.9578, 0.6916], ["O", "2i", 0.2696, 0.5379, 0.5302], ["O", "2i", 0.3707, 0.4971, 0.8019], ["O", "2i", 0.4622, 0.208, 0.5114], ["N", "2i", 0.0619, 0.3224, 0.5769], ["Cl", "2i", 0.2458, 0.8964, 0.1209]], "relaxed_in": "r²SCAN+rVV10", "starting_structure": "a measured one from the Crystallography Open Database"}, "ground_state": {"method": "r²SCAN+rVV10", "program": "our DFT code", "energy_above_hull_meV_per_atom": 245, "magnetic_order": "none"}, "notes_on_the_results": {"notes": ["What a shell has below the lowest energy that is counted, as in the 2s bands of N, O and F, is left out, so its count can be short. That limit may run through a band here, so the marks and centres of N 2p may depend on it."]}, "run_times": {"this_property": ["Our DFT code, r²SCAN+rVV10 single point with density of states (66 atoms, 48 k-points, 360-point k-mesh for the density of states): 5.4 min on 16 vCPUs (Intel Xeon)."]}}